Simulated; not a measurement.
{"formula": "KNi2S2", "space_group": "I4/mmm", "property": "orbital make-up of the electronic states", "method": {"name": "r²SCAN, with Löwdin's projections of the states", "program": "our DFT code", "known_error": "In our tests on 61 crystals, our DFT code and VASP agreed within 0.05 eV on a centre and 1 point on a share nine times in ten, but another choice of orbitals often changes a share by 10 to 60% of itself, and typically moves a centre by 0.1 eV, or by 0.3 for an early metal's d and 0.7 for a metal's p."}, "notes": ["Our DFT code projects the states on free atoms' orbitals, made orthogonal by Löwdin's method, and our own script averages over energy, so counts and shares are approximate.", "A shell's centre is the mean energy of the middle 80% of its filled states, over all its element's atoms, and its marks are the means around their 10% and 90% points. Its count includes its share of the bonds, so a formally empty shell has one too.", "Energies are from the Fermi level, and states are counted down to −12 eV, or −17 for K 3p and S 3p. A shell may have gaps between its marks, so its centre is a mean and needn't be a level. Weight in a distant band can pull a mark far out, and the centre too.", "Densities of states are of both spins, and are converged to about 5%, except beside narrow peaks and in dips. Those at the Fermi level are averaged over about 0.1 eV, so beside a steep edge they take in its tail.", "The empty d shell of K isn't projected on, though those of Ca, Sr and Ba are. So the other atoms' figures take in part of that weight, and can read up to about a fifth higher than they would beside one of those three.", "The rest of the states lies in shells that aren't named, such as most elements' outer s, or in no orbital, as between the atoms. Most metals' empty p shells aren't projected on, so their neighbours' counts and shares take in part of that weight.", "The remaining notes are on the crystal's structure and ground state.", "r²SCAN can give a metal moments that are too large, or that the real one lacks, and can choose the wrong order."], "caution": "The crystal's structure or ground state is in some doubt; see the notes after the results.", "values": {"filled_shells": {"K 3p": {"electrons_per_atom": 6.0, "centre_eV": -14.67, "lower_mark_eV": -15.0, "upper_mark_eV": -14.2}, "Ni 3d": {"electrons_per_atom": 8.7, "centre_eV": -2.42, "lower_mark_eV": -4.8, "upper_mark_eV": -0.8}, "S 3p": {"electrons_per_atom": 4.9, "centre_eV": -4.42, "lower_mark_eV": -6.2, "upper_mark_eV": -0.9}}, "states_at_the_fermi_level_per_eV_per_atom": 0.58, "mean_states_per_eV_per_atom_in_ranges_from_the_fermi_level": {"−1.5 to 0 eV": 0.94, "−0.3 to 0 eV": 0.55, "0 to 0.3 eV": 0.42, "0 to 1.5 eV": 0.4}, "shares_at_the_fermi_level_percent": {"Ni 3d": 57, "S 3p": 37, "the rest": 7}, "states_at_the_fermi_level_per_eV_per_atom_of_its_element": {"Ni 3d": 0.83, "S 3p": 0.53}}, "structure": {"cell": {"a": 3.708, "c": 13.137}, "sites": [["K", "2a", 0, 0, 0], ["Ni", "4d", 0, 0.5, 0.25], ["S", "4e", 0, 0, 0.3513]], "relaxed_in": "r²SCAN", "starting_structure": "a measured one from the Crystallography Open Database"}, "ground_state": {"method": "r²SCAN", "program": "our DFT code", "energy_above_hull_meV_per_atom": 41, "magnetic_order": "ferromagnetic", "kind_of_order_is_decided_in_this_method": false}, "notes_on_the_results": {"notes": ["Within 1.5 eV of the Fermi level the density of states, per eV and atom and averaged over about 0.1 eV, is highest (2.05) at −1.45 eV. It stays above half of that from −1.68 to −0.93 eV, which reaches beyond those 1.5 eV. Within 1.5 eV of the Fermi level it is lowest (0.000) at the upper end of that range.", "The remaining notes are on the crystal's structure and ground state.", "The magnetic order is undecided, since the lowest states are too close to rank with confidence."]}, "run_times": {"this_property": ["Our DFT code, r²SCAN single point with density of states (5 atoms, 10×10×10 k-mesh, 18×18×18 k-mesh for the density of states, spin-polarised): 25 s on 16 vCPUs (AMD EPYC)."]}}